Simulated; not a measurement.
{"material": "amorphous Ba₂In₂O₅ on 4H-SiC", "family": "amorphous insulators on GaN and silicon carbide", "design": {"channel": "4H-SiC", "host": "In", "guest": "Ba", "share": 0.5, "nitrogen": 0}, "what": "one cell of amorphous Ba₂In₂O₅", "formula": "Ba22In22O55", "method": "Quenched from the melt with the learned potential PET-MAD, which also gave the vibrations, and relaxed with its cell in r²SCAN (our DFT code). The gap with vibrations is from one snapshot, so its difference from the gap at rest is noisy. A gap is at Γ. It passes over one filled level for every 20 anions, and up to as many empty ones that are spread over fewer than ten atoms. The optical permittivity is from r²SCAN in VASP.", "check_against_measurements": {"summary": "Barriers for holes were compared with 18 photoemission values from three groups, mostly of simple oxides on GaN. A change of insulator within one group's values was 0.63 eV off, against 1.03 eV for predicting no change, but among the metal oxides alone it was hardly better than predicting no change. Barriers for electrons failed the same check (1.6 eV off, no better than no change), and oxynitrides, the interface's own dipole and the other properties are unchecked.", "properties": {"barrier for holes": {"bar": "missed, with an error in a change of 0.63 eV, where 0.5 was allowed and predicting no change gives 1.03", "least_change_taken_as_resolved": "0.65 eV"}}, "failed": {"barrier for electrons": "an error in a change of 1.63 eV, against a bar of 0.50 and 1.60 for predicting no change"}}, "caveats": ["The hybrid's gaps of these glasses can miss those of real films by about 2 eV either way. Silica's is 9.9 eV against a measured 8.9 (Afanas'ev and Stesmans, 2000), and MgO's barriers on GaN are 2.3 eV for holes and 0.1 for electrons, against a measured 1.2 and 2.8 (Supardan and colleagues, 2019)."], "caution": "Some of these results are doubtful; see the notes after them.", "quench_ps": 13.8, "partly_crystallised": false, "density_g_cm3": 5.595, "optical_permittivity_zz": 3.684, "gap_ev": {"r2scan": 2.317, "hse06": 3.257, "dielectric_dependent_pbe0": 4.166, "dielectric_dependent_pbe0_with_vibrations": 3.988}, "cations": {"Ba": {"anions_around": 5.682, "median_bond_angstrom": 2.716}, "In": {"anions_around": 4.545, "median_bond_angstrom": 2.101}}, "largest_force_left_ev_angstrom": 0.037, "structure_from_learned_potential": {"lattice_angstrom": [[12.45, 0.0, 0.0], [0.0, 12.45, 0.0], [0.0, 0.0, 12.45]], "sites_fractional": [["Ba", 0.7453, 0.6059, 0.5255], ["Ba", 0.6309, 0.2623, 0.5171], ["Ba", 0.3512, 0.1157, 0.558], ["In", 0.7085, 0.6462, 0.9544], ["In", 0.1, 0.9441, 0.6749], ["O", 0.2748, 0.2613, 0.9099], ["O", 0.0348, 0.8092, 0.4701], ["Ba", 0.9057, 0.3839, 0.9479], ["O", 0.9338, 0.5995, 0.6261], ["O", 0.886, 0.1549, 0.2053], ["O", 0.9487, 0.1803, 0.5317], ["O", 0.2403, 0.9352, 0.2878], ["O", 0.1465, 0.7937, 0.7308], ["Ba", 0.2918, 0.7383, 0.2242], ["O", 0.7182, 0.415, 0.6321], ["O", 0.3039, 0.5643, 0.6791], ["O", 0.6066, 0.7917, 0.9583], ["O", 0.7356, 0.8345, 0.4114], ["In", 0.9043, 0.8101, 0.3392], ["O", 0.5929, 0.6149, 0.8205], ["In", 0.5722, 0.3522, 0.0178], ["O", 0.2631, 0.6738, 0.9019], ["Ba", 0.1079, 0.2996, 0.4532], ["O", 0.9908, 0.2064, 0.8551], ["Ba", 0.8059, 0.9682, 0.5778], ["O", 0.4817, 0.6647, 0.2923], ["In", 0.9677, 0.0374, 0.8805], ["Ba", 0.4405, 0.6194, 0.9719], ["O", 0.0592, 0.4963, 0.871], ["O", 0.8928, 0.6402, 0.3752], ["In", 0.1377, 0.5925, 0.9748], ["O", 0.5546, 0.383, 0.8562], ["O", 0.3988, 0.1658, 0.36], ["In", 0.723, 0.8992, 0.8851], ["O", 0.7965, 0.5338, 0.8653], ["In", 0.9826, 0.2895, 0.205], ["Ba", 0.6195, 0.7766, 0.1751], ["In", 0.4907, 0.5134, 0.2338], ["O", 0.962, 0.4338, 0.1307], ["O", 0.1409, 0.038, 0.8117], ["Ba", 0.763, 0.4453, 0.2269], ["O", 0.4398, 0.1623, 0.7521], ["O", 0.7099, 0.8378, 0.7287], ["In", 0.7378, 0.975, 0.3118], ["Ba", 0.1949, 0.8768, 0.9446], ["Ba", 0.5124, 0.8415, 0.4517], ["In", 0.4658, 0.8888, 0.9427], ["O", 0.8075, 0.0346, 0.9231], ["Ba", 0.7095, 0.1179, 0.0804], ["O", 0.0195, 0.9605, 0.0222], ["O", 0.5989, 0.9814, 0.2215], ["Ba", 0.2664, 0.3538, 0.1162], ["O", 0.7071, 0.1349, 0.6687], ["O", 0.1331, 0.2385, 0.243], ["O", 0.497, 0.2029, 0.0456], ["O", 0.7261, 0.3259, 0.0656], ["O", 0.3541, 0.0103, 0.9783], ["In", 0.5712, 0.0588, 0.7237], ["In", 0.4281, 0.3229, 0.3717], ["In", 0.9372, 0.8187, 0.0781], ["O", 0.5536, 0.6849, 0.5732], ["O", 0.5779, 0.0021, 0.8811], ["O", 0.4244, 0.8032, 0.7932], ["O", 0.1239, 0.5238, 0.458], ["O", 0.5146, 0.9873, 0.5874], ["Ba", 0.3854, 0.3697, 0.7333], ["In", 0.407, 0.1523, 0.9149], ["Ba", 0.06, 0.0202, 0.2188], ["In", 0.1887, 0.8739, 0.4342], ["O", 0.9464, 0.9421, 0.7365], ["O", 0.8167, 0.8638, 0.1923], ["O", 0.0429, 0.7268, 0.9846], ["In", 0.5685, 0.7501, 0.7226], ["O", 0.8211, 0.7749, 0.9573], ["O", 0.6542, 0.5812, 0.0981], ["O", 0.7188, 0.1171, 0.4031], ["O", 0.186, 0.9954, 0.5477], ["O", 0.4306, 0.3367, 0.538], ["Ba", 0.056, 0.5685, 0.25], ["Ba", 0.4064, 0.0451, 0.1977], ["Ba", 0.1138, 0.4845, 0.6824], ["In", 0.154, 0.2055, 0.8088], ["O", 0.0285, 0.7835, 0.2213], ["O", 0.578, 0.4022, 0.3287], ["O", 0.4544, 0.4463, 0.0868], ["O", 0.9149, 0.3329, 0.3541], ["O", 0.4081, 0.8075, 0.0786], ["O", 0.2145, 0.5558, 0.1146], ["Ba", 0.8638, 0.2519, 0.6882], ["Ba", 0.9428, 0.713, 0.7961], ["O", 0.3082, 0.7628, 0.4484], ["Ba", 0.3673, 0.5743, 0.4826], ["In", 0.0178, 0.6449, 0.4945], ["In", 0.6682, 0.4716, 0.7754], ["In", 0.2897, 0.7134, 0.742], ["O", 0.9057, 0.9872, 0.3673], ["In", 0.8767, 0.1643, 0.383], ["O", 0.1799, 0.2864, 0.6668], ["O", 0.3441, 0.4454, 0.3006]]}, "structure_after_r2scan": {"lattice_angstrom": [[12.596, -0.197, 0.082], [-0.197, 11.961, 0.122], [0.082, 0.122, 12.667]], "sites_fractional": [["Ba", 0.7304, 0.6218, 0.5237], ["Ba", 0.6293, 0.2606, 0.5165], ["Ba", 0.353, 0.1011, 0.5842], ["In", 0.7094, 0.6514, 0.9438], ["In", 0.1007, 0.9406, 0.674], ["O", 0.2854, 0.2641, 0.9022], ["O", 0.0346, 0.7958, 0.4575], ["Ba", 0.8973, 0.3761, 0.9465], ["O", 0.9253, 0.5885, 0.6285], ["O", 0.8756, 0.1586, 0.2065], ["O", 0.9444, 0.1835, 0.5306], ["O", 0.232, 0.9309, 0.2749], ["O", 0.1477, 0.7873, 0.7334], ["Ba", 0.2936, 0.7278, 0.2207], ["O", 0.7023, 0.4221, 0.6292], ["O", 0.3098, 0.5673, 0.6839], ["O", 0.6106, 0.7977, 0.9686], ["O", 0.7404, 0.828, 0.4151], ["In", 0.9036, 0.8031, 0.3368], ["O", 0.6123, 0.6481, 0.7982], ["In", 0.5774, 0.3778, 0.0269], ["O", 0.2618, 0.6681, 0.9119], ["Ba", 0.1186, 0.2931, 0.4491], ["O", 0.9984, 0.2136, 0.8417], ["Ba", 0.8191, 0.9771, 0.576], ["O", 0.4805, 0.6582, 0.3012], ["In", 0.9686, 0.0395, 0.8742], ["Ba", 0.4483, 0.6171, 0.9548], ["O", 0.0549, 0.4964, 0.8676], ["O", 0.8829, 0.626, 0.3741], ["In", 0.1315, 0.5824, 0.9814], ["O", 0.5455, 0.4166, 0.8691], ["O", 0.4112, 0.1301, 0.3827], ["In", 0.7237, 0.911, 0.8922], ["O", 0.7937, 0.5307, 0.8606], ["In", 0.9855, 0.2901, 0.198], ["Ba", 0.6184, 0.7659, 0.1746], ["In", 0.4797, 0.5018, 0.2444], ["O", 0.9557, 0.437, 0.1228], ["O", 0.1454, 0.0366, 0.8055], ["Ba", 0.7635, 0.4418, 0.2279], ["O", 0.4594, 0.1625, 0.7564], ["O", 0.6878, 0.8917, 0.7339], ["In", 0.7433, 0.972, 0.3108], ["Ba", 0.1936, 0.8801, 0.9464], ["Ba", 0.5081, 0.8595, 0.4387], ["In", 0.4697, 0.8933, 0.9525], ["O", 0.8119, 0.0531, 0.9215], ["Ba", 0.7007, 0.1183, 0.0799], ["O", 0.0183, 0.9641, 0.016], ["O", 0.5993, 0.973, 0.2324], ["Ba", 0.2714, 0.3432, 0.1091], ["O", 0.7125, 0.1427, 0.6637], ["O", 0.1314, 0.2329, 0.2333], ["O", 0.4937, 0.2184, 0.0517], ["O", 0.7243, 0.3272, 0.0674], ["O", 0.356, 0.0134, 0.9843], ["In", 0.5876, 0.0518, 0.7321], ["In", 0.4249, 0.2979, 0.3779], ["In", 0.9349, 0.8154, 0.0754], ["O", 0.5427, 0.6972, 0.5658], ["O", 0.5801, 0.0209, 0.8998], ["O", 0.423, 0.8071, 0.8084], ["O", 0.1202, 0.5147, 0.4638], ["O", 0.507, 0.9525, 0.6199], ["Ba", 0.3949, 0.3709, 0.7286], ["In", 0.422, 0.1585, 0.9168], ["Ba", 0.0569, 0.0177, 0.2119], ["In", 0.1859, 0.8723, 0.425], ["O", 0.9487, 0.937, 0.7365], ["O", 0.8159, 0.8592, 0.1912], ["O", 0.0395, 0.7206, 0.9873], ["In", 0.5538, 0.7874, 0.7018], ["O", 0.8255, 0.7824, 0.9489], ["O", 0.6525, 0.566, 0.0786], ["O", 0.724, 0.1123, 0.4084], ["O", 0.1801, 0.9926, 0.5414], ["O", 0.4309, 0.3238, 0.5382], ["Ba", 0.0514, 0.5616, 0.2535], ["Ba", 0.4081, 0.04, 0.1988], ["Ba", 0.1196, 0.484, 0.6835], ["In", 0.1615, 0.2105, 0.8068], ["O", 0.0208, 0.7776, 0.2159], ["O", 0.5729, 0.3864, 0.3253], ["O", 0.4478, 0.4575, 0.0935], ["O", 0.9308, 0.3396, 0.3472], ["O", 0.4186, 0.8053, 0.0886], ["O", 0.2035, 0.5427, 0.1196], ["Ba", 0.8655, 0.2743, 0.6803], ["Ba", 0.9489, 0.6999, 0.7996], ["O", 0.3111, 0.7689, 0.4364], ["Ba", 0.3673, 0.5771, 0.4868], ["In", 0.0031, 0.6264, 0.4925], ["In", 0.6627, 0.4868, 0.7691], ["In", 0.2899, 0.7144, 0.7552], ["O", 0.9098, 0.9874, 0.3637], ["In", 0.8792, 0.1686, 0.3812], ["O", 0.1953, 0.287, 0.6627], ["O", 0.338, 0.4212, 0.3096]]}, "notes_on_the_results": {"known_limit": "Against 12 measured cases on GaN and SiC, ten of this method's conduction edges were within about 0.8 eV, as often high as low. MgO's was about 3 eV too low, and that of an oxide of Al and Ti 1.5 eV too high. So a change in the barrier for electrons between insulators was no better than predicting none. "}, "run_times": ["r²SCAN and HSE06 on the channel's crystal in our DFT code (8 atoms): 8 s on 16 vCPUs (Intel Xeon).", "melt, quench and vibrations of the glass with PET-MAD, 6 runs (99 atoms): 1,519 to 2,910 s each on 4 vCPUs (AMD EPYC).", "r²SCAN relaxation of the glass in our DFT code, 6 runs (99 atoms): 321 to 1,071 s each on 16 vCPUs (AMD EPYC, Intel Xeon).", "levels of the glass in our DFT code, once with HSE06 and twice with dielectric-dependent PBE0, 6 runs (99 atoms): 305 to 490 s each on 16 vCPUs (AMD EPYC).", "melt and quench of the insulator on the channel with PET-MAD, 10 runs (279 atoms): 739 to 1,458 s each on 16 vCPUs (AMD EPYC, Intel Xeon).", "r²SCAN relaxation of the stack in our DFT code, 10 runs (375 atoms): 306 to 617 s each on 16 vCPUs (AMD EPYC, Intel Xeon)."]}